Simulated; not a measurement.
{"conductor": "Nb (bcc)", "boundary": "Σ19 (532)[-111] symmetric tilt boundary", "disorientation_deg": 46.8, "series": ["The resistance of grain boundaries in Nb (bcc): symmetric tilt about [-111]", "The resistance of the Σ19 (532)[-111] symmetric tilt boundary in cubic conductors"], "method": "Landauer transmission at zero bias between two semi-infinite perfect crystals, from plane-wave PAW DFT in our DFT code, in r²SCAN, PBEsol and LAK (the meta-GGA of Lebeda, Aschebrock and Kümmel), all on one structure. The junction's potential comes from a slab of 102 atoms, with about 15 Å or more of each crystal, k-points that span 38 Å or more, a Gaussian smearing of 0.1 eV and no search for lower electronic states. Each crystal's potential comes from a bulk run of its own. The plane waves fade out smoothly around 330 eV in r²SCAN, 300 eV in PBEsol and 570 eV in LAK. The conductance per area, G, is averaged over the electrons' energies at 300 K, with the atoms at rest, and is summed over 458 inequivalent k-points in r²SCAN, which the program refined. With G₁ and G₂ the perfect crystals' ballistic conductances, the specific resistance is 1/G − (1/G₁ + 1/G₂)/2, a formula that takes the arriving electrons' directions to be randomised. 1 fΩ m² is 10⁻¹⁵ Ω m². In r²SCAN, PBEsol and LAK we left out the program's second self-consistent run, at 300 K and on refined k-points.", "structure_found_by": "The clean boundary is flat, ordered and at 0 K. 1,521 trials on interatomic potentials, ranked by the learned potential PET-MAD, proposed its forms. r²SCAN relaxed the best in a periodic bicrystal, whose boundaries are about 13 Å apart, and this is the lowest that ended soundly, or the simplest that ties with it. It was then set between two perfect crystals at r²SCAN's lattice, which were held at the offset of that bicrystal's grains, and r²SCAN relaxed the 25 Å between them again, in a slab with about 7 Å or more of each.", "tests": "On 15 ordered grain boundaries in 11 conductors, 25 Å of each crystal in the slab changed the resistance by at most 0.5%. Relaxing a region about 10 Å thicker around each of those boundaries changed its resistance by at most 2%. As a second code, SIESTA with TBtrans repeated 200 of our smaller ordered boundaries in PBEsol, on the same structures and by the same formula. Of those, 95 had a guest, and 183 were drawn at random. It gave no result on 2 more. Our DFT code's whole resistance differed from SIESTA's by a median 1.3%, and by at most 20%.", "lab_check": "This method missed its lab check. As a share of what measured polycrystals show for each boundary crossed, which is itself uncertain by up to twofold, the median resistance of clean coincidence boundaries was about 90% in Al, 20% in Cu and 20% in Ni. Against less certain measurements it was about 50% in Au and 80% in Mo. Aluminium's coherent twin resisted 9 times as much as in its one measurement, in each of two programs. Earlier studies by this method missed too, as real boundaries in bulk metals resisted more than the calculated ones.", "doubts": ["Some of these results are doubtful; see the notes after them."], "results": {"r²SCAN": {"specific_resistance_fOhm_m2": 0.589, "conductance_per_fOhm_m2": 0.8926, "perfect_crystal's_ballistic_conductance_per_fOhm_m2": 1.88, "percent_of_channels_reflected": 52.5, "program's_estimate_of_the_k_sum's_error_in_the_conductance_percent": 0.8}, "PBEsol": {"specific_resistance_fOhm_m2": 0.566, "conductance_per_fOhm_m2": 0.9149, "perfect_crystal's_ballistic_conductance_per_fOhm_m2": 1.9, "percent_of_channels_reflected": 51.8, "program's_estimate_of_the_k_sum's_error_in_the_conductance_percent": 0.8}, "LAK": {"specific_resistance_fOhm_m2": 0.615, "conductance_per_fOhm_m2": 0.867, "perfect_crystal's_ballistic_conductance_per_fOhm_m2": 1.86, "percent_of_channels_reflected": 53.3, "program's_estimate_of_the_k_sum's_error_in_the_conductance_percent": 0.8}}, "range_across_methods_as_percent_of_their_mean": 8.2, "resistivity_that_one_such_boundary_across_a_line_every_10_nm_would_add_uOhm_cm": {"r²SCAN": 5.89, "PBEsol": 5.66, "LAK": 6.15}, "copper_calculated_likewise": {"boundary": "Σ5 (210)[001] symmetric tilt boundary", "specific_resistance_fOhm_m2": {"r²SCAN": 0.142, "PBEsol": 0.14, "LAK": 0.146}, "this_boundary's_over_that": {"r²SCAN": 4.1, "PBEsol": 4.0, "LAK": 4.2}}, "the_boundary": {"about": "In r²SCAN, for the clean boundary in the periodic bicrystal. A bond joins atoms within 3.99 Å. An atom is disturbed if its neighbours lie, as a root mean square, over a tenth of the shortest bond from their places in either grain. The grains are distorted even in their middles, so the bicrystal's two boundaries interact. ", "lattice_constants_A": [3.303, 3.303, 3.303], "energy_J_m2": 0.8, "excess_volume_A3_per_A2": 0.07, "repeat's_area_A2": 33.6, "the_boundary's_plane_is": "no mirror or glide plane", "disturbed_atoms_per_nm2": 29.7, "net_bonds_missing_per_nm2": 0.0, "shortest_distances_A": {"bicrystal": {"Nb–Nb": 2.56}, "bulk": {"Nb–Nb": 2.86}}}, "its_electrons": {"method": "r²SCAN", "percent_reflected_at_0.15_eV_below_the_Fermi_level_at_it_and_0.15_eV_above": [54, 52, 51], "least_and_most_Bader_charge_e": {"between_the_crystals": {"Nb": [-0.14, 0.09]}, "in_the_lower_crystal": {"Nb": 0.0}}}, "structure": {"repeat_in_the_plane_A": [[2.8609, 0.0, 0.0], [-0.9536, 11.757, 0.0]], "lower_crystal": {"fills_the_heights_below_A": 0.601, "vectors_A": [[2.8609, 0.0, 0.0], [-0.9536, 11.757, 0.0], [0.0, -4.6409, 0.5359]], "atoms_A": [["Nb", -0.225, 5.696, 6.228]]}, "atoms_between_A": [["Nb", 0.725, 5.078, 0.872], ["Nb", 0.71, 0.451, 1.394], ["Nb", -0.211, 7.557, 1.939], ["Nb", -0.216, 2.916, 2.498], ["Nb", 1.683, 10.048, 3.003], ["Nb", 1.71, 5.389, 3.571], ["Nb", 1.678, 0.754, 4.095], ["Nb", 0.756, 7.895, 4.597], ["Nb", 0.751, 3.196, 5.187], ["Nb", -0.235, 10.374, 5.689], ["Nb", -0.175, 5.708, 6.212], ["Nb", 2.637, 1.019, 6.817], ["Nb", 1.699, 8.231, 7.266], ["Nb", 1.686, 3.463, 7.849], ["Nb", 0.701, 10.688, 8.441], ["Nb", 0.732, 6.024, 8.784], ["Nb", 0.728, 1.305, 9.587], ["Nb", -0.235, 8.57, 9.91], ["Nb", -0.277, 3.758, 10.402], ["Nb", 1.794, 11.041, 11.242], ["Nb", 1.798, 6.41, 11.356], ["Nb", 1.56, 1.661, 12.541], ["Nb", 0.363, 8.832, 12.673], ["Nb", 0.449, 4.176, 12.837], ["Nb", 1.202, 6.572, 14.07], ["Nb", 1.216, 11.136, 14.085], ["Nb", 2.056, 4.141, 15.265], ["Nb", 2.136, 8.829, 15.407], ["Nb", 0.287, 1.637, 15.546], ["Nb", 0.251, 6.409, 16.711], ["Nb", 0.232, 11.042, 16.82], ["Nb", 1.173, 3.829, 17.689], ["Nb", 1.188, 8.611, 18.116], ["Nb", 2.149, 1.354, 18.479], ["Nb", 2.172, 6.102, 19.304], ["Nb", -0.746, 10.757, 19.61], ["Nb", 0.246, 3.531, 20.246], ["Nb", 0.234, 8.297, 20.794], ["Nb", 1.169, 1.085, 21.255], ["Nb", 1.21, 5.767, 21.876], ["Nb", 1.153, 10.428, 22.362], ["Nb", 2.147, 3.257, 22.894], ["Nb", 2.143, 7.955, 23.464], ["Nb", 0.219, 0.809, 23.971], ["Nb", 0.23, 5.454, 24.521], ["Nb", 0.203, 10.1, 25.069]], "upper_crystal": {"fills_the_heights_above_A": 25.321, "vectors_A": [[-2.8609, 0.0, 0.0], [0.9536, -11.757, 0.0], [0.0, 4.6409, 0.5359]], "atoms_A": [["Nb", 2.132, 6.061, 19.158]]}}, "notes_on_the_results": {"doubts": ["The bicrystal in which it was searched was distorted even in its grains' middles, so thicker grains may have another form."]}, "run_times": ["r²SCAN relaxation between two leads, in our DFT code (72 atoms): 252 s on 32 vCPUs (AMD EPYC 9755).", "r²SCAN transmission in our DFT code (102 atoms): 1,156 s on 32 vCPUs (AMD EPYC 9755).", "PBEsol transmission in our DFT code (102 atoms): 1,172 s on 32 vCPUs (AMD EPYC 9755).", "LAK transmission in our DFT code (102 atoms): 2,110 s on 32 vCPUs (AMD EPYC 9755)."]}